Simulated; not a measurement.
{"formula": "MnFeAl12", "space_group": "Amm2", "property": "phonon-limited electrical resistivity", "method": {"name": "An attempt at harmonic phonons and their coupling to the electrons by linear response in r²SCAN, without spin–orbit coupling, and then at the Boltzmann equation, whose result our own script scales to the converged plasma energy", "program": "dft", "known_error": "In our tests it gave 0.35 to 1.6 times the measured resistivities of 37 compounds, and typically 0.85 times."}, "notes": ["The remaining notes are on the crystal's structure and ground state.", "r²SCAN puts the magnetic metals Cr, Fe and Co too low in energy beside many of their compounds, so one that has been made can seem unstable, most of all where that element is among its competing phases.", "r²SCAN can give a metal moments that are too large, or that the real one lacks, and can choose the wrong order."], "caution": "Some of these results are doubtful; see the notes after them.", "values": {"resistivity_300K_microohm_cm": null}, "structure": {"cell": {"a": 8.72, "b": 7.449, "c": 6.405}, "sites": [["Mn", "2a", 0, 0, 0], ["Fe", "2b", 0.5, 0, 0.0773], ["Al", "4c", 0.1507, 0, 0.6819], ["Al", "4c", 0.3488, 0, 0.3909], ["Al", "4d", 0, 0.1827, 0.3279], ["Al", "4e", 0.5, 0.1828, 0.7484], ["Al", "8f", 0.2513, 0.1752, 0.0359]], "relaxed_in": "r²SCAN", "starting_structure": "a calculated one from the Materials Project"}, "ground_state": {"method": "r²SCAN", "program": "dft", "energy_above_hull_meV_per_atom": 8, "magnetic_order": "antiferromagnetic"}, "notes_on_the_results": {"notes": ["No value is given. The ground state has moments, which a run in PBEsol didn't keep, and this calculation is of the crystal without them.", "The run's numbers follow all the same. They may be far off.", "The DFT code relaxed the crystal again in r²SCAN, where its volume is 0.5% smaller. Linear response gave its harmonic phonons and their coupling to the electrons, on a mesh that stands for a supercell 11 Å wide. The electrons' smearing of 0.4 eV, with which the phonons were calculated, can hide a weak charge-density wave. For the sums over the Fermi surface, the phonons and their coupling were interpolated onto a much denser mesh.", "By the Boltzmann equation, phonons give a perfect crystal 35.5 μΩ cm at 300 K, as the inverse of its mean conductivity. It is 52.8 along a, 69.8 along b and 19.6 along c.", "Carriers, in r²SCAN: a plasma energy of 3.02 eV, 0.26 states per eV per atom at the Fermi level, and a root mean square speed of 0.45 × 10⁶ m/s. The plasma energy is a root mean square over directions. It is 2.58 along a, 2.06 along b and 4.07 along c.", "Scattering: λ = 0.31, and λ_tr = 0.31 with each collision counted by how much it turns the current. Half of λ_tr comes from phonons under 29.9 meV. The lifetime, by Drude's formula, is 15.0 fs.", "In μΩ cm, the resistivity is 1207 λ_tr over the square of the plasma energy in eV, times 0.89 for how fully 300 K excites the phonons, and times 0.97 for the rest: the current favours the states that scatter least, and the bands change within kT of the Fermi level. With only the temperature and the phonons' excitation changed, as in Ziman's formula, it rises by 0.405% per K at 300 K, and falls to 3.32 μΩ cm at 77 K, where that formula errs high. Half of the resistivity at 77 K comes from phonons under 18.7 meV.", "The mean free path, weighted by the current, is 8.93 nm. A square wire 8 nm wide along c, the best of three directions at right angles, would have 35.8 μΩ cm, if its walls scatter every electron diffusely. Wires in other directions may differ: in our two tests on cubic metals, they gave up to 7% more in NiAl, and about twice as much in ReO₃.", "By Drude's formula, the resistivity is scaled from the plasma energy on the Fermi surface's mesh to the converged one. The mean free path isn't scaled, and its change with the mesh isn't given. With an eighth of the points on the mesh for the Fermi surface, the resistivity comes out 3% lower, and changes by up to 3% along single directions, and the wire's differs by 2%. The full mesh's density of states is within 3% of the converged one. The phonons' own mesh wasn't refined. At q = (0, 0.5, 0.5), q = (0.5, 0, 0) and q = (0.5, 1, 0) in the reciprocal axes of the cell that is given, where a distortion would double the primitive cell, the phonons are merely interpolated, so an instability there could be missed."]}, "run_times": {"this_property": ["r²SCAN single point (14 atoms, 48 k-points): 8 s on 4 vCPUs (AMD EPYC).", "r²SCAN single point (14 atoms, 500 k-points): 10 s on 16 vCPUs (AMD EPYC).", "r²SCAN relaxation (14 atoms, 192 k-points, 5 steps): 5 s on 16 vCPUs (AMD EPYC).", "r²SCAN DFPT electron–phonon coupling with its ground state, Boltzmann resistivity and Eliashberg equations (14 atoms, 216 k-points, 8-point q-mesh, 4,096-point fine k- and q-mesh): 62 min on 60 vCPUs (Intel Xeon).", "Together these used 62 vCPU-hours."]}}